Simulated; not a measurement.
{"formula": "BaRhSbO6", "space_group": "P312", "property": "lattice thermal conductivity", "of": {"temperature_K": 300}, "method": {"name": "the phonons' Boltzmann equation with three-phonon, four-phonon and isotope scattering but none by spins, and wave-like tunnelling between branches, on forces from r²SCAN", "program": "The DFT code, phono3py 4.13 and FourPhonon 1.3, with our own scripts for the force constants", "known_error": "In our test of r²SCAN near 300 K on 44 crystals that are bonded in three dimensions, it lay typically 13% above single crystals' measured values and 50% above polycrystals', and one in ten was off by a factor of 2. None of those was a metal or a magnet, or held hydrogen."}, "notes": ["The crystal is taken as perfectly ordered, and any mixing of its elements on one kind of site, as in a solid solution, would usually lower the conductivity, and greatly if their masses differ widely.", "The conductivity is a mean over directions, for the perfect lattice as it is at 0 K, whether or not that survives to this temperature.", "The force constants were fitted to the forces in 78 randomly displaced supercells, with Born charges found by perturbation theory with PBEsol+U, on the crystal as relaxed in that, with a U of 3.5 eV on Rh.", "The forces are those of the antiferromagnetic state that was calculated, at 0 K. Heat that the spins carry is left out, and so is their scattering of phonons. That scattering would lower the lattice's part, above all where the spins are disordered. In our test at 300 K, MnF₂, MnO and MnTe, and NiO and Fe₂O₃ with a U, came out at 0.7 to 1.4 times their measured conductivities, but Cr₂O₃ at 3.4 times.", "The strongest bonds set the cubic forces' share, which says little of a loosely held atom.", "The carriers' medians are weighted by the heat that each mode carries, and that of the free path needn't be the product of the other two. These medians follow whichever modes still carry the heat, so more scattering can raise them.", "The carriers' speed along a direction is only its part that way, and the figures that name no direction are of the mean.", "Branches are counted from the lowest at each wavevector.", "The phonons' mesh has 1,089 wavevectors, and a listed mode's share of the heat is that of all its equivalent wavevectors together. The modes nearest Γ also stand for the longer waves that the mesh misses, so their shares, and those of the lowest frequencies, depend on the mesh.", "Tunnelling between branches is in the conductivity, and is left out of the shares of the heat and of the medians.", "The heat capacity and the diffusivity too are the vibrations' alone.", "Wavevectors q are in the reciprocal axes of the conventional cell.", "The values leave out spin–orbit coupling.", "The remaining notes are on the crystal's structure and ground state.", "The magnetic orders were compared without spin–orbit coupling, which is strong on Rh, and can change which is lowest.", "r²SCAN can choose the wrong magnetic order, or give one to a crystal that really has none."], "caution": "Some of these results are doubtful; see the notes after them.", "structure": {"cell": {"a": 5.269, "c": 5.772}, "sites": [["Ba", "1a", 0, 0, 0], ["Rh", "1d", "1/3", "2/3", 0.5], ["Sb", "1f", "2/3", "1/3", 0.5], ["O", "6l", 0.0051, 0.3908, 0.3065]], "relaxed_in": "r²SCAN", "starting_structure": "a calculated one from the Alexandria database"}, "values": {"conductivity_W_per_m_K": 4.7, "conductivity_by_axis_W_per_m_K": {"a": 5.7, "b": 5.7, "c": 2.8}, "isotopically_pure_conductivity_W_per_m_K": 4.7, "conductivity_in_100_nm_grains_W_per_m_K": 3.6, "conductivity_by_axis_within_one_100_nm_grain_W_per_m_K": {"a": 4.4, "b": 4.4, "c": 2.0}, "frequency_below_which_heat_is_carried_in_100_nm_grains_cm-1": {"50%": 65, "90%": 227}, "percent_of_heat_by_the_lowest_three_branches_in_100_nm_grains": 63, "lattice_thermal_diffusivity_mm2_per_s": 2.3, "isochoric_heat_capacity_MJ_per_m3_K": 2.06, "heat_carriers": {"median_free_path_nm": 19, "median_speed_km_per_s": 2.5, "median_lifetime_ps": 9.4, "percent_of_heat_capacity_that_carries_half_the_heat": 2.6}, "heat_carriers_along_the_best_direction": {"median_speed_km_per_s": 1.9, "median_lifetime_ps": 9.0, "percent_of_heat_capacity_that_carries_half_the_heat": 1.7}, "heat_carriers_along_the_worst_direction": {"median_speed_km_per_s": 1.7, "median_lifetime_ps": 12, "percent_of_heat_capacity_that_carries_half_the_heat": 0.62}, "frequency_below_which_heat_is_carried_cm-1": {"50%": 59, "90%": 173}, "percent_of_heat_by_frequency_cm-1": {"0 to 50": 38, "50 to 100": 38, "100 to 150": 10, "150 to 200": 5, "200 to 250": 2, "250 to 300": 3, "over 300": 4}, "percent_of_heat_by_branch": {"1": 23, "2": 22, "3": 26, "4": 4, "5": 2, "6": 7, "7 to 27": 17}, "modes_that_carry_the_most_heat": [{"branch": 3, "at": "q = (1/11, 0, 0)", "equivalent_wavevectors": 6, "frequency_cm-1": 39, "speed_km_per_s": 5.7, "lifetime_ps": 36, "percent_of_heat": 7.3}, {"branch": 3, "at": "q = (1/11, 0, 1/9)", "equivalent_wavevectors": 12, "frequency_cm-1": 46, "speed_km_per_s": 5.1, "lifetime_ps": 14, "percent_of_heat": 4.0}, {"branch": 2, "at": "q = (1/11, 0, 1/9)", "equivalent_wavevectors": 12, "frequency_cm-1": 25, "speed_km_per_s": 2.7, "lifetime_ps": 36, "percent_of_heat": 2.9}, {"branch": 3, "at": "q = (0, 0, 1/9)", "equivalent_wavevectors": 2, "frequency_cm-1": 27, "speed_km_per_s": 4.1, "lifetime_ps": 59, "percent_of_heat": 2.3}, {"branch": 1, "at": "q = (1/11, 0, 1/9)", "equivalent_wavevectors": 12, "frequency_cm-1": 23, "speed_km_per_s": 3.2, "lifetime_ps": 20, "percent_of_heat": 2.2}, {"branch": 3, "at": "q = (1/11, 1/11, 0)", "equivalent_wavevectors": 6, "frequency_cm-1": 64, "speed_km_per_s": 4.5, "lifetime_ps": 19, "percent_of_heat": 1.9}, {"branch": 3, "at": "q = (1/11, 0, 2/9)", "equivalent_wavevectors": 12, "frequency_cm-1": 61, "speed_km_per_s": 3.8, "lifetime_ps": 10, "percent_of_heat": 1.3}, {"branch": 1, "at": "q = (1/11, 0, 0)", "equivalent_wavevectors": 6, "frequency_cm-1": 14, "speed_km_per_s": 1.9, "lifetime_ps": 49, "percent_of_heat": 1.1}], "heat_capacity_weighted_anharmonic_linewidth_percent_of_frequency": 1.7, "cubic_forces_at_classical_thermal_displacements_percent_of_harmonic": 16, "four_phonon_percent_of_heat_carrying_phonons_scattering": 7, "tunnelling_percent_of_conductivity": 4}, "ground_state": {"method": "r²SCAN", "program": "dft", "energy_above_hull_meV_per_atom": 50, "magnetic_order": "antiferromagnetic"}, "notes_on_the_results": {"notes": ["The conductivity would be 8% higher without four-phonon scattering, and unchanged in the relaxation-time approximation.", "Our own correction for the longest sound waves, which phono3py's mesh samples poorly, gives 9% of the conductivity.", "The grains' walls are taken to scatter every phonon. The conductivity in grains includes 0.19 W/(m K) of tunnelling, which was calculated again with the walls' scattering added to the modes' widths. The values by axis within one grain include tunnelling.", "Tunnelling isn't calculated again for the mean values without four-phonon scattering and with one isotope of each element, but is held at 0.19 W/(m K).", "By the fitted force constants, the lowest optical mode at Γ is 89 cm⁻¹, moving the atoms mostly perpendicular to c, with 70% of its kinetic energy on Ba and 11% on Sb; and the lowest mode of the waves that double the cell, at L, is 36 cm⁻¹, moving the atoms mostly perpendicular to c, with 42% of its kinetic energy on Ba, 23% on O, 19% on Sb and 16% on Rh. Under 40 cm⁻¹ the fit can be off by tens of cm⁻¹, and can hide a weak instability. A mode can be low because its atoms are heavy, so these shares needn't show which atom is held most loosely.", "A separate calculation of its harmonic spectrum, by frozen waves, found no imaginary mode at its own wavevectors.", "The remaining notes are on the crystal's structure and ground state.", "Without a U, the gap in r²SCAN of a compound with moments on an open d shell can be several times too narrow."]}, "run_times": {"this_property": ["Drawing of randomly displaced supercells: 2 s on 4 vCPUs (AMD EPYC).", "r²SCAN single point, 82 runs (spin-polarised): from 27 s (54 atoms, 18 k-points) to 3.9 min (90 atoms, 20 k-points) on 16 vCPUs, summing to 1.9 h.", "PBEsol+U single point, 6 runs (18 atoms, spin-polarised): from 10 s (48 k-points) to 38 s (192 k-points) on 4 vCPUs (AMD EPYC), summing to 1.9 min.", "PBEsol+U search for the lowest filling of the orbitals, 2 runs (18 atoms, 12 k-points, spin-polarised, light settings): 7 to 8 s each on 4 vCPUs (AMD EPYC).", "PBEsol+U relaxation (18 atoms, 75 k-points, spin-polarised, 5 steps): 12 s on 16 vCPUs (AMD EPYC).", "PBEsol+U single point with band energies, 3 runs (18 atoms, 196 k-points, spin-polarised): from 16 s (bands at 16 k-points) to 17 s (bands at 70 k-points) on 16 vCPUs, summing to 49 s.", "PBEsol+U DFPT permittivity and Born charges with their ground state (18 atoms, 196 k-points, further k-points of its own for the field's response, spin-polarised): 35 s on 16 vCPUs (AMD EPYC).", "phono3py and FourPhonon, phonon Boltzmann transport with three-phonon scattering and randomly sampled four-phonon processes, after a fit of force constants to given forces (9 atoms, 1,089 three-phonon q-points): 3.9 min on 16 vCPUs (AMD EPYC).", "Together these used 33 vCPU-hours."]}}